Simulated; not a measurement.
{"formula": "C12H11BrN2O2S", "space_group": "P-1", "property": "refractive index and optical absorption", "method": {"name": "r²SCAN+rVV10 by independent particles, moved to HSE06's gap, without excitons, local fields, phonons or spin–orbit coupling", "program": "dft", "known_error": "In our tests on three crystals of molecules or rare-gas atoms the refractive index was 6 to 9% too high, partly because their relaxed cells are denser than the measured ones."}, "notes": ["Local fields, which are strong in a molecule or a molecular ion, would lower the index most along its bonds, and can halve the birefringence, though they hardly changed a carbonate's.", "The onsets rest on HSE06's gap, which is too narrow in such crystals, and leave out excitons, which lower a real edge and so take back much of that error, or reverse it. In our two tests, that gap lay 0.3 and 0.4 eV above the measured edge of absorption.", "Coordinates of k are in the reciprocal axes of the conventional cell.", "The remaining notes are on the crystal's structure and ground state.", "In a crystal of molecules, the gap in r²SCAN+rVV10 was typically 35 to 45% narrower than by G₀W₀ in our tests."], "values": {"refractive_index_at_long_wavelengths": 1.93, "electronic_permittivity": 3.79, "refractive_index_at_589_nm": 2.08, "refractive_index_at_589_nm_by_polarisation": {"at 49° from b": 1.59, "at 32° from a": 2.05, "at 41° from c": 2.6}, "birefringence_at_long_wavelengths": 0.683, "birefringence_at_589_nm": 1.005, "abbe_number": 4.7, "onset_of_direct_absorption_at_1_per_μm_eV": 2.78, "onset_above_band_gap_eV": 0.0, "onset_of_direct_absorption_at_10_per_μm_eV": 2.81, "direct_absorption_at_589_nm_per_μm": 0, "efficiency_of_an_ideal_solar_cell_0.5_μm_thick_by_direct_absorption_percent": 7.4}, "structure": {"cell": {"a": 5.55, "b": 9.944, "c": 11.153, "alpha": 88.85, "beta": 84.45, "gamma": 87.83}, "sites": [["C", "2i", 0.0032, 0.482, 0.2511], ["C", "2i", 0.0223, 0.3907, 0.1531], ["C", "2i", 0.0308, 0.3283, 0.57], ["C", "2i", 0.0512, 0.1046, 0.8174], ["C", "2i", 0.1004, 0.771, 0.9688], ["C", "2i", 0.1181, 0.2633, 0.9663], ["C", "2i", 0.1694, 0.9276, 0.1183], ["C", "2i", 0.199, 0.5725, 0.2575], ["C", "2i", 0.2004, 0.5088, 0.6659], ["C", "2i", 0.1972, 0.2005, 0.8584], ["C", "2i", 0.2186, 0.4134, 0.5757], ["C", "2i", 0.248, 0.8665, 0.0105], ["H", "2i", 0.034, 0.2506, 0.503], ["H", "2i", 0.109, 0.0543, 0.7336], ["H", "2i", 0.2787, 1.0022, 0.1547], ["H", "2i", 0.2976, 0.7339, 0.3569], ["H", "2i", 0.2913, 0.718, 0.8035], ["H", "2i", 0.3483, 0.5759, 0.6719], ["H", "2i", 0.3649, 0.2276, 0.8078], ["H", "2i", 0.3758, 0.4028, 0.511], ["H", "2i", 0.4169, 0.8908, 0.9592], ["H", "2i", 0.4402, 0.9571, 0.3737], ["H", "2i", 0.4969, 0.8593, 0.4799], ["O", "2i", 0.3842, 0.5739, 0.1861], ["O", "2i", 0.4677, 0.8624, 0.395], ["N", "2i", 0.1445, 0.698, 0.8649], ["N", "2i", 0.1671, 0.6625, 0.3513], ["S", "2i", 0.2569, 0.388, 0.0399], ["Br", "2i", 0.4161, 0.1842, 0.3219]], "relaxed_in": "r²SCAN+rVV10", "starting_structure": "a measured one from the Crystallography Open Database"}, "ground_state": {"method": "r²SCAN+rVV10", "program": "dft", "energy_above_hull_meV_per_atom": 182, "magnetic_order": "none"}, "notes_on_the_results": {"notes": ["Every transition is moved up by 0.60 eV, which makes the least direct gap 2.78 eV, as in HSE06. That is also its band gap.", "The transition across r²SCAN+rVV10's least direct gap, at the zone-boundary point k = (0.5, 0, 0), is allowed: its Kane energy 2|p|²/m is 1.18 eV, as a mean over polarisations.", "Some polarisation reaches 1 per μm at 2.78 eV, and at 3.08 eV all of them do, a spread of 0.30 eV. The first polarisation lies at 42° from b and the last at 43° from b, 81° apart.", "Up to 10 eV, the mean ε₂, smoothed by 0.1 eV, has peaks of 4.4 at 2.9 eV, 4.2 at 5.5 eV and 2.2 at 6.9 eV.", "The mean indices, the absorption, its onsets and the efficiency are from n and k averaged over the three principal polarisations, whose permittivities are the eigenvalues of the complex tensor. The electronic permittivity is the mean of those eigenvalues in the static limit, and so needn't be the mean index squared.", "Sunlight (AM1.5G) offers 3.3 mA/cm² above the band gap of 2.78 eV, of which a film 500 nm thick on a mirror, with no reflection at its front, absorbs 3.3. With only the radiative loss of a perfect absorber with that gap, a film's efficiency would be 7.4%."]}, "run_times": {"this_property": ["HSE06 single point with band energies (58 atoms, 16 k-points, bands at 6 k-points): 41 s on 32 vCPUs (Intel Xeon).", "r²SCAN+rVV10 single point with independent-particle optics (58 atoms, 32 k-points, 239 bands, k·p interpolation between the k-points): 80 s on 16 vCPUs (Intel Xeon).", "r²SCAN+rVV10 single point with independent-particle optics (58 atoms, 32 k-points, 1 k-point for the optics, 76 empty bands): 52 s on 16 vCPUs (Intel Xeon).", "Together these used 57 vCPU-minutes."]}}